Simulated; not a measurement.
{"step": "Hf(NH2)Cp2Cl2* + H* → Hf(NH2)Cp2Cl* + HCl*", "abbreviations": {"Cp": "cyclopentadienyl, C5H5"}, "face": "HfN(100)", "about": "Part of a network of reactions for the thermal atomic layer deposition of HfN on itself. The slab was cut from the crystal at rev-vdW-DF2's lattice (a = 4.529 Å), and is 6.9 Å thick, with its lowest 50% of atoms held and Hf and N outermost. In rev-vdW-DF2 it had the lowest surface energy of 6 endings with the film's own formula, of 6 low-index faces that aren't polar, each in its smallest cell. In rev-vdW-DF2's tests of this slab with Cl, CO and an adatom, a finer k-mesh than the energies' moved an energy of adsorption by up to 0.02 eV (1.1%), a wider cell (where the site was the same) by 0.01 eV (0.6%), and more held layers by 0.07 eV (3.0%), where the percentages are of those energies' mean size. Its low work function can bring the program's warning of density in the vacuum, but 7.5 Å more vacuum moved the energies of NH₃, NH₂ and Br by at most 0.001 eV (0.1% of their binding). Vibrations are taken on a rigid slab, so by the reduced mass the stretch of a bond to one of its N, other than H's, can be a quarter or more too low.", "method": "Plane-wave PAW DFT in our DFT code. rev-vdW-DF2 made the structures and vibrations, from starts that learned potentials proposed, and r²SCAN+rVV10, optB88-vdW and RPBE are single points on those structures. optB88-vdW is close kin to rev-vdW-DF2, so their agreement shows little, and RPBE has no dispersion, so it binds large fragments too weakly. A star marks what is adsorbed. Each fragment is alone in its cell on a clean face, where a film that grows is crowded and rough. Energies are electronic, with no zero-point energy unless they say so. The slab is Hf60N60, with its lowest 60 atoms held, in a cell of 1.54 nm² by 25 Å, with a dipole correction. Its k-mesh is 2×2 shifted for structures and 3×3 shifted for energies, which are extrapolated from a Gaussian smearing of 0.2 eV. Each energy had a search for lower electronic states. rev-vdW-DF2's also tested for a magnet, and the other methods have spin only where it found one. Reactants and products are each at their lowest found, and apart, from runs that aren't among those timed here.", "search": "The learned potential PET-MAD began 36 scans and 80 guesses with the bonds half made, and refined the lowest.", "known_errors": ["Against 9 binding energies of H, O and small molecules on Ru, Rh and Ir, derived from measurements, the mean absolute error was 0.33 eV (29% of the mean size) in rev-vdW-DF2, 0.49 (43%) in r²SCAN+rVV10, 0.33 (29%) in optB88-vdW and 0.29 (25%) in RPBE. In rev-vdW-DF2, all of them were too strong. RPBE's error is mostly that of NH₃ and two alkanes, which it binds too weakly or not at all. In rev-vdW-DF2, 7 differences between them of over 0.2 eV (0.61 on average) were 25% off, and 100% had the right sign. So rev-vdW-DF2 missed our pass mark (0.2 eV and 25%, with differences under 50% off and 85% right in sign). Trends between faces are barely tested. No measured case had a halogen, a precursor or a large ligand, or was on Mo or a compound.", "In all 26 whole reactions that were checked against tabulated enthalpies (of metal halides, carbonyls and RuO₄), all four methods put the way from the gaseous precursor to the film too far uphill, by a mean 1.6 to 1.9 eV a molecule (47% to 57% of the mean size). Their spread doesn't show this error, and how it's shared among the steps is unknown.", "A random 162 steps were searched again on PET-MAD alone, about three times as hard and from another seed. In rev-vdW-DF2 its top was over 0.1 eV lower (about 14% of a typical barrier) in 24, and that much higher in 11. Only 10 of the lower ones were converged saddles that lead to the products, and those were at most 0.5 eV lower.", "As a test of the program alone, VASP made r²SCAN+rVV10 single points on the same structures for 1099 steps of smaller fragments without spin. Its barriers differed from our DFT code's by a mean 0.004 eV (0.6% of their mean size), and by at most 0.03."], "outcome": "Its barrier is unknown, which doesn't show that the step is slow. The search with the potential found no path from these reactants to these products.", "notes": ["HCl* has no energy, as it relaxed to Cl* + H*.", "Whatever has over nine atoms other than H is in a wider cell than the rest. Each energy is taken against its own cell's clean slab."], "doubts": ["Some of these results are doubtful; see the notes after them."], "notes_on_the_results": {"doubts": ["Hf(NH2)Cp2Cl2* has a ring that lies on the slab, and holds its Hf by only one carbon, so it's well on the way to splitting."]}, "run_times": ["a search for a fragment's poses with the learned potential PET-MAD (146 atoms): 1,836 s on 16 vCPUs (AMD EPYC).", "a search for a step's saddles with the learned potential PET-MAD (147 atoms): 1,735 s on 16 vCPUs (AMD EPYC)."]}